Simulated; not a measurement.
{"formula": "LaBiO2Cl2", "space_group": "P4mm", "property": "relaxed structure and formation energy", "method": {"name": "r²SCAN", "program": "dft", "known_error": "On oxides and halides in our tests, it missed measured formation enthalpies by 0.07 eV per atom and volumes by 1% on average. Its competing phases and elements may have used any of our builds. Put on one zero, their energies agreed within 0.13 meV per atom in nine of ten, but about one magnetic run in fifty ended in another state."}, "notes": ["A learned potential took the relaxation's first steps, and DFT finished it. No distortion of lower symmetry was looked for, except any that an order of spins or orbitals brings, so the crystal may be unstable against one.", "The values with spin–orbit coupling rest on a further run, with no atom moved. All the others leave it out. In our tests on four compounds of Pb, formation energies lay 0.12 eV per atom below measured enthalpies on average without the coupling, and 0.03 below with it.", "The hull is built from a list of measured and predicted phases of these elements, in the same method. Most of those were relaxed by a learned potential and then loosely by DFT, which in a few left the potential's cell as it was.", "Without spin–orbit coupling, which lowers free atoms of Tl, Pb, Bi and Po, the cohesive energy is too high.", "A label such as Cl1 counts that element's sites, in the structure's order.", "With spin–orbit coupling a gap in r²SCAN is usually too narrow, so it needn't be nearer the real one than the gap without."], "structure": {"cell": {"a": 4.016, "c": 7.152}, "sites": [["La", "1a", 0, 0, 0], ["Bi", "1b", 0.5, 0.5, 0.3457], ["O", "2c", 0.5, 0, 0.1871], ["Cl", "1a", 0, 0, 0.5603], ["Cl", "1b", 0.5, 0.5, 0.8362]], "relaxed_in": "r²SCAN", "before_relaxation": {"source": "a calculated one from the Open Quantum Materials Database", "space_group": "P4mm", "cell": {"a": 4.035, "c": 7.045}, "sites": [["La", "1a", 0, 0, 0], ["Bi", "1b", 0.5, 0.5, 0.3512], ["O", "2c", 0.5, 0, 0.187], ["Cl", "1a", 0, 0, 0.561], ["Cl", "1b", 0.5, 0.5, 0.8315]]}}, "values": {"formation_energy_eV_per_atom": -2.454, "energy_above_hull_meV_per_atom": 30, "cohesive_energy_eV_per_atom": 4.87, "band_gap_eV": 2.98, "gap_is_direct": false, "least_direct_gap_eV": 3.2, "density_g_per_cm3": 6.49, "volume_Å3_per_atom": 19.23, "magnetic_order": "none", "formation_energy_with_spin_orbit_eV_per_atom": -2.375, "band_gap_with_spin_orbit_eV": 2.58, "least_direct_gap_with_spin_orbit_eV": 2.81, "dimensions_of_bonding": 3, "is_polar": true, "nearest_neighbours_Å": {"Bi–O": 2.31, "La–O": 2.41, "La–Cl": 3.07}, "neighbours": {"La": "4 O at 2.41 Å and 5 Cl (4 at 3.07 and 1 at 3.14 Å)", "Bi": "4 O at 2.31 Å and 4 Cl at 3.23 Å [1 more Cl at 3.51 Å]", "O": "2 Bi at 2.31 Å and 2 La at 2.41 Å", "Cl1": "1 La at 3.14 Å and 4 Bi at 3.23 Å", "Cl2": "4 La at 3.07 Å"}, "shortest_distances_of_other_pairs_Å": {"La–Bi": 3.77}, "lowest_mixture_of_other_formulas": [{"formula": "La3Bi5O8Cl8", "space_group": "C2", "share_of_atoms": 0.667, "formation_energy_eV_per_atom": -2.218, "structure_is_from": "our own calculations"}, {"formula": "La3BiO4Cl4", "space_group": "P-1", "share_of_atoms": 0.333, "formation_energy_eV_per_atom": -2.999, "structure_is_from": "our own calculations"}], "energy_above_that_mixture_meV_per_atom": 25}, "notes_on_the_results": {"notes": ["Through its 4 O and 5 Cl, La shares faces with 4 La, edges with 4 Bi, and corners with 4 La and 4 Bi. Through its 4 O and 4 Cl, Bi shares faces with 4 Bi, edges with 4 La, and corners with 4 La and 4 Bi.", "The formation energy is relative to double hcp La, rhombohedral Bi, O₂ molecules and Cl₂ molecules.", "The crystal lies 30 meV per atom above another structure of this formula, one from our own calculations in space group Imma. That structure has a formation energy of −2.484 eV per atom and 19.4 Å³ per atom, and is listed with 12 atoms in its primitive cell. On its own mesh of k-points, that structure's gap is 4.5 eV in r²SCAN.", "No moments survive from a start with parallel spins.", "The band gap is indirect, from R to Z. The least direct gap lies at Z.", "Without spin–orbit coupling, a wide gap in r²SCAN of an oxide of Bi is typically within about 10% of the measured edge of absorption."]}, "run_times": {"relaxation_and_ground_state": ["The learned potential PET-MAD, first guess at the structure, which DFT may not use (6 atoms): 11 s on 4 vCPUs (AMD EPYC).", "r²SCAN single point, 2 runs (6 atoms): 6 s (75 k-points) and 11 s (72 k-points, spin-polarised) on 4 vCPUs (Intel Xeon).", "r²SCAN relaxation, 2 runs (6 atoms): 11 s (72 k-points, 7 steps) and 12 s (384 k-points, 2 steps) on 4 vCPUs (Intel Xeon).", "r²SCAN single point with band energies, 2 runs (6 atoms, 72 k-points): 7 s (bands at 15 k-points) and 10 s (bands at 65 k-points) on 4 vCPUs (Intel Xeon).", "r²SCAN+SOC single point with band energies (6 atoms, 75 k-points, bands at 10 k-points): 16 s on 4 vCPUs (Intel Xeon).", "r²SCAN+SOC single point with band energies (6 atoms, 75 k-points, with a search for the band edges over many further k-points): 7 s on 16 vCPUs (Intel Xeon).", "Together these used 7.5 vCPU-minutes."]}}